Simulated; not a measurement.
{"formula": "Ba3Pd2Ga4", "space_group": "P-6m2", "property": "electric field gradients and quadrupole couplings", "method": {"name": "r²SCAN", "program": "our DFT code", "known_error": "In our tests on 74 crystals, 83 quadrupole couplings of various elements lay typically 10% from the measured ones, and within 25% four times in five, though small ones can be far off."}, "notes": ["The gradients are for atoms at rest. Vzz is the tensor's principal value of largest size. A coupling is the size of eQVzz/h, for the isotope's tabulated quadrupole moment Q (Stone, IAEA, INDC(NDS)-0833, 2021). A site's number counts its element's sites in the structure's order."], "caution": "Some of these results are doubtful; see the notes after them.", "structure": {"cell": {"a": 4.4, "c": 30.024}, "sites": [["Ba", "2g", 0, 0, 0.0749], ["Ba", "2g", 0, 0, 0.2489], ["Ba", "2g", 0, 0, 0.4136], ["Pd", "1c", "1/3", "2/3", 0], ["Pd", "1e", "2/3", "1/3", 0], ["Pd", "2h", "1/3", "2/3", 0.3306], ["Ga", "1d", "1/3", "2/3", 0.5], ["Ga", "1f", "2/3", "1/3", 0.5], ["Ga", "2h", "1/3", "2/3", 0.1618], ["Ga", "2i", "2/3", "1/3", 0.162], ["Ga", "2i", "2/3", "1/3", 0.3309]], "relaxed_in": "r²SCAN", "starting_structure": "a calculated one from the Alexandria database"}, "values": {"sites": {"Ba1": {"Vzz_1e21_V_per_m2": -9.19, "asymmetry": 0.0, "isotope": "137Ba", "quadrupole_coupling_size_MHz": 52.4, "highest_NQR_line_MHz": 26.2}, "Ba2": {"Vzz_1e21_V_per_m2": -9.87, "asymmetry": 0.0, "isotope": "137Ba", "quadrupole_coupling_size_MHz": 56.3, "highest_NQR_line_MHz": 28.2}, "Ba3": {"Vzz_1e21_V_per_m2": -10.0, "asymmetry": 0.0, "isotope": "137Ba", "quadrupole_coupling_size_MHz": 57.0, "highest_NQR_line_MHz": 28.5}, "Pd1": {"Vzz_1e21_V_per_m2": 4.68, "asymmetry": 0.0, "isotope": "105Pd", "quadrupole_coupling_size_MHz": 74.7, "highest_NQR_line_MHz": 22.4}, "Pd2": {"Vzz_1e21_V_per_m2": 4.67, "asymmetry": 0.0, "isotope": "105Pd", "quadrupole_coupling_size_MHz": 74.6, "highest_NQR_line_MHz": 22.4}, "Pd3": {"Vzz_1e21_V_per_m2": 2.43, "asymmetry": 0.0, "isotope": "105Pd", "quadrupole_coupling_size_MHz": 38.8, "highest_NQR_line_MHz": 11.6}, "Ga1": {"Vzz_1e21_V_per_m2": 3.16, "asymmetry": 0.0, "Vzz_axis": "along c", "isotope": "69Ga", "quadrupole_coupling_size_MHz": 13.1, "highest_NQR_line_MHz": 6.53}, "Ga2": {"Vzz_1e21_V_per_m2": 3.13, "asymmetry": 0.0, "Vzz_axis": "along c", "isotope": "69Ga", "quadrupole_coupling_size_MHz": 12.9, "highest_NQR_line_MHz": 6.47}, "Ga3": {"Vzz_1e21_V_per_m2": 4.45, "asymmetry": 0.0, "Vzz_axis": "along c", "isotope": "69Ga", "quadrupole_coupling_size_MHz": 18.4, "highest_NQR_line_MHz": 9.2}, "Ga4": {"Vzz_1e21_V_per_m2": 4.43, "asymmetry": 0.0, "Vzz_axis": "along c", "isotope": "69Ga", "quadrupole_coupling_size_MHz": 18.3, "highest_NQR_line_MHz": 9.17}, "Ga5": {"Vzz_1e21_V_per_m2": 4.49, "asymmetry": 0.0, "Vzz_axis": "along c", "isotope": "69Ga", "quadrupole_coupling_size_MHz": 18.6, "highest_NQR_line_MHz": 9.28}}}, "ground_state": {"method": "r²SCAN", "program": "our DFT code", "energy_above_hull_meV_per_atom": 81, "magnetic_order": "none"}, "notes_on_the_results": {"notes": ["At Ga5, a coarser mesh of k-points changes the gradient by 8%.", "By Löwdin's projections, Ga3's p orbital along the axis of Vzz holds 0.74 electrons, and the two across it 0.74 each on average; Ga4's p orbital along the axis of Vzz holds 0.74 electrons, and the two across it 0.74 each on average; Ga5's p orbital along the axis of Vzz holds 0.71 electrons, and the two across it 0.70 each on average. These counts move charge from anions to cations, so they compare only between sites with like neighbours, and to about 0.03 electron. In our tests an imbalance of under 0.2 electron followed the gradient poorly.", "The gradient at Pd1, Pd2 and Pd3 is what is left of large parts that cancel. In our repeats of gradients over 0.3 × 10²¹ V/m² that passed our other checks, our DFT code's and VASP's sizes differed by over a quarter at 3 of 36 sites of Pd and 12 of 55 of Pt.", "At Ba1, Ba2, Ba3, Pd1, Pd2 and Pd3, a coarser mesh of k-points may change the gradient by up to a quarter, or by 0.04 × 10²¹ V/m² where it is small."]}, "run_times": {"this_property": ["Our DFT code, r²SCAN single point with electric field gradients, 2 runs (18 atoms): 37 s (242 k-points) and 60 s (675 k-points) on 16 vCPUs (Intel Xeon).", "Our DFT code, r²SCAN single point (18 atoms, 242 k-points): 62 s on 16 vCPUs (Intel Xeon).", "Together these used 42 vCPU-minutes."]}}